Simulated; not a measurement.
{"formula": "Ca3BiO3Cl3", "space_group": "Pnma", "property": "orbital make-up of the electronic states", "method": {"name": "r²SCAN, with Löwdin's projections of the states", "program": "our DFT code", "known_error": "In our tests on 61 crystals, our DFT code and VASP agreed within 0.05 eV on a centre and 1 point on a share nine times in ten, but another choice of orbitals often changes a share by 10 to 60% of itself, and typically moves a centre by 0.1 eV, or by 0.3 for an early metal's d and 0.7 for a metal's p."}, "notes": ["Our DFT code projects the states on free atoms' orbitals, made orthogonal by Löwdin's method, and our own script averages over energy, so counts and shares are approximate.", "A shell's centre is the mean energy of the middle 80% of its filled states, over all its element's atoms, and its marks are the means around their 10% and 90% points. Its count includes its share of the bonds, so a formally empty shell has one too.", "What a shell has below the lowest energy that is counted, as in the 2s bands of N, O and F, is left out, so its count can be short.", "Energies are from the valence-band top, and states are counted down to −12 eV, or −17 for Bi 6s. A shell may have gaps between its marks, so its centre is a mean and needn't be a level. Weight in a distant band can pull a mark far out, and the centre too.", "The shares of the highest filled and the lowest empty state are means over any states that are degenerate with them. Those within 0.3 eV can differ, since a flatter band nearby can outweigh that state.", "The rest of the states lies in shells that aren't named, such as most elements' outer s, or in no orbital, as between the atoms. Most metals' empty p shells aren't projected on, so their neighbours' counts and shares take in part of that weight.", "The empty d shell of Ca is projected on for the shares, and not for the counts.", "The d shell of Ca is wide enough to take in part of the neighbours' states, so its weight in the filled states can be too high.", "These states are calculated without spin–orbit coupling, which would split Bi 6p.", "The remaining notes are on the crystal's structure and ground state.", "With spin–orbit coupling a gap in r²SCAN is usually too narrow, so it needn't be nearer the real one than the gap without."], "caution": "The crystal's structure or ground state is in some doubt; see the notes after the results.", "structure": {"cell": {"a": 6.43, "b": 10.67, "c": 11.619}, "sites": [["Ca", "4c", 0.1445, 0.25, -0.0015], ["Ca", "8d", 0.1386, 0.0764, 0.6154], ["Bi", "4c", 0.111, 0.25, 0.3729], ["O", "4c", 0.2908, 0.25, 0.523], ["O", "8d", 0.0812, 0.6176, 0.5477], ["Cl", "4c", 0.345, 0.25, 0.7914], ["Cl", "8d", 0.0413, 0.5277, 0.8441]], "relaxed_in": "r²SCAN", "starting_structure": "a calculated one from the Materials Cloud three-dimensional crystals database, as copied in the data set Massive Atomic Diversity"}, "values": {"filled_shells": {"Bi 6s": {"electrons_per_atom": 1.6, "centre_eV": -7.62, "lower_mark_eV": -9.1, "upper_mark_eV": -1.1}, "Bi 6p": {"electrons_per_atom": 1.6, "centre_eV": -2.46, "lower_mark_eV": -3.2, "upper_mark_eV": -0.4}, "O 2p": {"electrons_per_atom": 5.2, "centre_eV": -1.24, "lower_mark_eV": -3.0, "upper_mark_eV": -0.3}, "Cl 3p": {"electrons_per_atom": 5.7, "centre_eV": -1.88, "lower_mark_eV": -3.1, "upper_mark_eV": -0.9}}, "shares_within_0.3_eV_of_the_valence_band_top_percent": {"O 2p": 65, "Cl 3p": 14, "Bi 6p": 9, "Bi 6s": 7, "Ca 3d": 3, "the rest": 2}, "shares_within_0.3_eV_of_the_conduction_band_bottom_percent": {"Bi 6p": 49, "O 2p": 16, "Ca 3d": 12, "Cl 3p": 4, "Bi 6s": 2, "the rest": 17}, "shares_of_the_highest_filled_state_percent": {"O 2p": 64, "Cl 3p": 13, "Bi 6p": 10, "Bi 6s": 9, "Ca 3d": 2, "the rest": 2}, "shares_of_the_lowest_empty_state_percent": {"Bi 6p": 52, "O 2p": 15, "Ca 3d": 13, "Cl 3p": 3, "Bi 6s": 1, "the rest": 17}}, "ground_state": {"method": "r²SCAN", "program": "our DFT code", "energy_above_hull_meV_per_atom": 0, "magnetic_order": "none"}, "notes_on_the_results": {"notes": ["The remaining notes are on the crystal's structure and ground state.", "The ground state's band edges weren't searched for again with spin–orbit coupling, so its gap with that may be too wide.", "Without spin–orbit coupling, a wide gap in r²SCAN of an oxide of Bi is typically within about 10% of the measured edge of absorption."]}, "run_times": {"this_property": ["Our DFT code, r²SCAN single point with density of states, 2 runs (40 atoms, 36 k-points, 270-point k-mesh for the density of states): 91 s to 1.7 min each on 16 vCPUs (AMD EPYC).", "Of these, the runs added for the analysis of the shells (methods run: r²SCAN) used 24 vCPU-minutes.", "Of these, the runs added for the analysis of the band edges (methods run: r²SCAN) used 27 vCPU-minutes.", "A calculation may also rest on runs that weren't added for it."]}}